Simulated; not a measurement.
{"formula": "MnAl2TiO6", "space_group": "R3", "property": "infrared spectrum", "method": {"name": "r²SCAN+U (U = 1.7 eV on Mn and 1.4 eV on Ti), from the harmonic vibrations at Γ and the Born charges, with those charges from Berry phases, and with the electronic permittivity in HSE06", "program": "dft", "known_error": "In our tests of r²SCAN on 200 measured infrared and Raman lines of 41 crystals, half of the frequencies were within 1.6% and nine in ten within 7%, soft ones worst, but no intensity was compared with a measurement; none of those tests was on a magnet."}, "notes": ["In our tests HSE06's electronic permittivity was 5% below the measured one in MnO, and 7 to 25% below PBEsol+U's in four oxides.", "By symmetry, the optical modes are 9A + 9E, seen in both Raman and infrared spectra.", "Only a few kinds of bond are examined in naming a mode's motion, so it may also stretch others.", "The lines are at their harmonic, transverse frequencies. Stability away from Γ wasn't calculated. Intensities are areas, averaged over directions and for a mole of the formula as it's written. A relative one has the largest as 100. Brackets give the direction of the field that is absorbed. Only the main shares of the kinetic energy are given.", "The remaining notes are on the crystal's structure and ground state.", "In our tests on oxides of divalent Mn or Ni, the gap in r²SCAN with a U was mostly too narrow, by up to 1.8 eV.", "r²SCAN+U can choose the wrong magnetic order, or give one to a crystal that really has none."], "caution": "Some of these results are doubtful; see the notes after them.", "structure": {"cell": {"a": 4.983, "c": 13.307}, "sites": [["Mn", "3a", 0, 0, 0], ["Al", "3a", 0, 0, 0.2199], ["Al", "3a", 0, 0, 0.7206], ["Ti", "3a", 0, 0, 0.514], ["O", "9b", 0.0294, 0.3421, 0.7936], ["O", "9b", 0.0717, 0.718, 0.2882]], "relaxed_in": "r²SCAN+U (U = 1.7 eV on Mn and 1.4 eV on Ti)", "starting_structure": "a calculated one from the Alexandria database"}, "values": {"infrared_active_lines": 18, "strongest_line_cm-1": 512, "its_intensity_km_per_mol": 2087, "total_intensity_km_per_mol": 9954, "highest_polar_longitudinal_frequency_cm-1": 806, "lines": [{"frequency_cm-1": 172, "symmetry": "A (∥ c)", "relative_intensity": 6, "raman_active": true, "kinetic_energy": "Mn 72%"}, {"frequency_cm-1": 240, "symmetry": "E (⊥ c)", "relative_intensity": 10, "raman_active": true, "kinetic_energy": "Mn 63%, O 25%"}, {"frequency_cm-1": 276, "symmetry": "A (∥ c)", "relative_intensity": 29, "raman_active": true, "kinetic_energy": "Ti 44%, Al 40%"}, {"frequency_cm-1": 314, "symmetry": "E (⊥ c)", "relative_intensity": 32, "raman_active": true, "kinetic_energy": "O 52%, Ti 32%"}, {"frequency_cm-1": 324, "symmetry": "E (⊥ c)", "relative_intensity": 18, "raman_active": true, "kinetic_energy": "O 72%, Al 16%"}, {"frequency_cm-1": 373, "symmetry": "E (⊥ c)", "relative_intensity": 4, "raman_active": true, "kinetic_energy": "O 49%, Al 37%", "motion": "stretches Al–O"}, {"frequency_cm-1": 384, "symmetry": "A (∥ c)", "relative_intensity": 47, "raman_active": true, "kinetic_energy": "Al 51%, O 47%", "motion": "stretches Al–O"}, {"frequency_cm-1": 417, "symmetry": "E (⊥ c)", "relative_intensity": 58, "raman_active": true, "kinetic_energy": "O 66%, Al 33%"}, {"frequency_cm-1": 445, "symmetry": "A (∥ c)", "relative_intensity": 4, "raman_active": true, "kinetic_energy": "O 64%, Al 29%", "motion": "stretches Al–O"}, {"frequency_cm-1": 454, "symmetry": "A (∥ c)", "relative_intensity": 16, "raman_active": true, "kinetic_energy": "O 83%"}, {"frequency_cm-1": 478, "symmetry": "E (⊥ c)", "relative_intensity": 98, "raman_active": true, "kinetic_energy": "O 64%, Al 19%, Ti 15%"}, {"frequency_cm-1": 512, "symmetry": "E (⊥ c)", "relative_intensity": 100, "raman_active": true, "kinetic_energy": "O 51%, Al 48%", "motion": "stretches Al–O"}, {"frequency_cm-1": 520, "symmetry": "A (∥ c)", "relative_intensity": 24, "raman_active": true, "kinetic_energy": "O 88%", "motion": "stretches Al–O"}, {"frequency_cm-1": 568, "symmetry": "E (⊥ c)", "relative_intensity": 13, "raman_active": true, "kinetic_energy": "O 90%", "motion": "stretches Ti–O"}, {"frequency_cm-1": 568, "symmetry": "A (∥ c)", "relative_intensity": 14, "raman_active": true, "kinetic_energy": "O 54%, Al 30%, Ti 16%", "motion": "stretches Ti–O"}, {"frequency_cm-1": 666, "symmetry": "E (⊥ c)", "relative_intensity": 0, "raman_active": true, "kinetic_energy": "O 94%", "motion": "stretches Al–O"}, {"frequency_cm-1": 679, "symmetry": "A (∥ c)", "relative_intensity": 2, "raman_active": true, "kinetic_energy": "O 99%", "motion": "stretches Ti–O"}, {"frequency_cm-1": 719, "symmetry": "A (∥ c)", "relative_intensity": 0, "raman_active": true, "kinetic_energy": "O 98%", "motion": "stretches Al–O"}]}, "ground_state": {"method": "r²SCAN+U", "program": "dft", "energy_above_hull_meV_per_atom": 60, "magnetic_order": "antiferromagnetic"}, "notes_on_the_results": {"notes": ["The second strongest line, at 478 cm⁻¹, is 98% as strong as the strongest, so a small error could make them change places.", "The Born charges, as means over directions and each element's atoms, are 2.48 for Mn, 3.11 for Al, 4.83 for Ti and −2.26 for O. A line's dipole needn't follow from the mean Born charges, since their principal values run from 2.29 to 3.72 for Al and from −3.35 to −1.55 for O."]}, "run_times": {"this_property": ["r²SCAN+U finite-difference Γ-point phonons with their ground state (20 atoms, 98 k-points, spin-polarised): 7.5 min on 16 vCPUs (Intel Xeon).", "r²SCAN+U single point with Berry-phase polarisation, 21 runs (20 atoms, 6×6×6 k-mesh, spin-polarised): 22 to 82 s each on 16 vCPUs, summing to 18 min.", "HSE06 single point (20 atoms, 32 k-points, spin-polarised): 30 s on 16 vCPUs (Intel Xeon).", "HSE06 DFPT permittivity and Born charges with their ground state (20 atoms, 32 k-points, further k-points of its own for the field's response, spin-polarised): 2.4 min on 32 vCPUs (Intel Xeon).", "Together these used 8.3 vCPU-hours."]}}